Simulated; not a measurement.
{"formula": "Cd2Sn2SbAs3", "space_group": "C2", "property": "Seebeck coefficient against doping and temperature", "of": {"carriers": "electrons"}, "method": {"name": "Boltzmann equation at a constant relaxation time, on HSE06's bands with spin–orbit coupling, as our own script fitted them to its levels and r²SCAN's", "program": "The DFT code and BoltzTraP2 26.3.1", "known_error": "In our tests on five undoped semimetals at 300 K, it had the wrong sign in two, and missed the measured coefficients by 8 to 79 μV/K, while it gave another, Fe₂VAl, a false gap of about 1 eV. In later tests with the DFT code on ScAs and WSi₂, whose bands overlap by over 1 eV, it had the right signs, and missed their small coefficients by up to 7 μV/K. In our tests on 16 doped crystals with gaps under 1 eV in r²SCAN, it missed 66 measured coefficients by 20 μV/K in the median, and nine in ten by under 70."}, "notes": ["BoltzTraP2 interpolated the bands from 221 k-points that symmetry leaves distinct, and misses further points near the edges by about 11 meV.", "The undoped values hang on the gap, and the coefficient above all on the assumption that electrons and holes have the same relaxation time. At 300 K they hold only for a perfect crystal, since a real one's defects can outnumber so few carriers.", "Each mass is that of one parabolic band with as many electrons and the same conductivity or Seebeck coefficient. Those are of the electrons alone, and count the undoped crystal's own among them.", "The values without an axis are for grains of all orientations side by side. In so low a symmetry the axes are the conductivity's principal ones, which are found anew at each doping and temperature.", "While one sign of carrier conducts, the coefficient depends on how the relaxation time changes with energy, and not on its length. The second set of values has scattering in proportion to the density of states, which in doped crystals missed measurements by more, nearly always falling short, and sometimes had the wrong sign.", "Doping only moves the Fermi level in the static crystal's bands, which is crude at 10²¹ per cm³. Phonon drag and polarons are left out, and whether the crystal can be so doped or so heated isn't calculated."], "caution": "Some of these results are doubtful; see the notes after them.", "values": {"net_doping_per_cm3": [1e+18, 1e+19, 1e+20, 1e+21], "seebeck_coefficient_microvolt_per_K": {"300 K": [-77, -33, null, null], "600 K": [-120, -66, null, null], "900 K": [-100, -99, null, null]}, "seebeck_coefficient_with_scattering_by_density_of_states_microvolt_per_K": {"300 K": [-16, 2, null, null], "600 K": [-49, 2, null, null], "900 K": [-50, -5, null, null]}, "seebeck_coefficient_by_axis_microvolt_per_K": {"best conducting": {"300 K": [-75, -32, null, null], "600 K": [-116, -65, null, null], "900 K": [-95, -97, null, null]}, "second": {"300 K": [-79, -33, null, null], "600 K": [-122, -67, null, null], "900 K": [-101, -100, null, null]}, "third": {"300 K": [-79, -33, null, null], "600 K": [-123, -67, null, null], "900 K": [-104, -100, null, null]}}, "conductivity_over_relaxation_time_1e18_per_ohm_m_s": {"300 K": [0.74, 3.6, null, null], "600 K": [0.78, 3.5, null, null], "900 K": [1.3, 3.3, null, null]}, "conductivity_over_relaxation_time_by_axis_1e18_per_ohm_m_s": {"best conducting": {"300 K": [0.88, 4.1, null, null], "600 K": [0.92, 3.9, null, null], "900 K": [1.5, 3.7, null, null]}, "second": {"300 K": [0.7, 3.5, null, null], "600 K": [0.75, 3.4, null, null], "900 K": [1.3, 3.2, null, null]}, "third": {"300 K": [0.63, 3.2, null, null], "600 K": [0.67, 3.1, null, null], "900 K": [1.2, 2.9, null, null]}}, "undoped_seebeck_coefficient_microvolt_per_K": {"300 K": -165, "600 K": -106, "900 K": -86}, "undoped_seebeck_coefficient_with_scattering_by_density_of_states_microvolt_per_K": {"300 K": -165, "600 K": -83, "900 K": -59}, "undoped_seebeck_coefficient_by_axis_microvolt_per_K": {"best conducting": {"300 K": -163, "600 K": -102, "900 K": -80}, "second": {"300 K": -169, "600 K": -107, "900 K": -87}, "third": {"300 K": -165, "600 K": -109, "900 K": -90}}, "undoped_conductivity_over_relaxation_time_1e18_per_ohm_m_s": {"300 K": 0.078, "600 K": 0.5, "900 K": 1.2}, "undoped_conductivity_over_relaxation_time_by_axis_1e18_per_ohm_m_s": {"best conducting": {"300 K": 0.095, "600 K": 0.6, "900 K": 1.4}, "second": {"300 K": 0.073, "600 K": 0.48, "900 K": 1.1}, "third": {"300 K": 0.066, "600 K": 0.43, "900 K": 1.0}}, "undoped_carriers_of_each_sign_per_cm3": {"300 K": 6.5e+16, "600 K": 6.7e+17, "900 K": 2.3e+18}, "fermi_level_above_the_conduction_band_bottom_eV": {"300 K": [0.13, 0.37, null, null], "600 K": [0.12, 0.36, null, null], "900 K": [0.15, 0.33, null, null]}, "conductivity_mass_in_electron_masses": {"300 K": [0.038, 0.078, null, null], "600 K": [0.046, 0.082, null, null], "900 K": [0.063, 0.088, null, null]}, "seebeck_mass_in_electron_masses": {"300 K": [0.027, 0.051, null, null], "600 K": [0.032, 0.052, null, null], "900 K": [0.041, 0.057, null, null]}, "highest_power_factor_over_relaxation_time_1e10_W_per_m_K2_s": {"300 K": 0.47, "600 K": 1.6, "900 K": 4.2}, "doping_at_that_power_factor_per_cm3": {"300 K": 4e+17, "600 K": 2e+19, "900 K": 3e+19}, "seebeck_coefficient_at_that_power_factor_microvolt_per_K": {"300 K": -119, "600 K": -51, "900 K": -81}, "with_a_coefficient_of_at_least_100_microvolt_per_K": {"highest_power_factor_over_relaxation_time_1e10_W_per_m_K2_s": {"600 K": 1.4, "900 K": 3.1}, "doping_at_that_power_factor_per_cm3": {"600 K": 3e+18, "900 K": 9e+18}, "seebeck_coefficient_at_that_power_factor_microvolt_per_K": {"600 K": -101, "900 K": -100}}, "gap_of_these_bands_eV": 0.11}, "structure": {"cell": {"a": 13.642, "b": 6.202, "c": 6.239, "beta": 116.67}, "sites": [["Cd", "4c", 0.1316, 0, 0.8689], ["Sn", "4c", 0.1278, 0.4765, 0.3875], ["Sb", "2a", 0, 0.7406, 0], ["As", "2b", 0, 0.2362, 0.5], ["As", "4c", 0.2498, 0.7349, 0.7432]], "relaxed_in": "r²SCAN+rVV10", "starting_structure": "a calculated one from the Open Quantum Materials Database"}, "ground_state": {"method": "r²SCAN+rVV10", "program": "dft", "energy_above_hull_meV_per_atom": 11, "magnetic_order": "none"}, "notes_on_the_results": {"notes": ["The bands are r²SCAN's, corrected by a fit to HSE06's own levels at 61 k-points. Near the edges the fit misses a point that is left out of it by about 24 meV, on average.", "The bands have a gap of 0.11 eV, against a gap of 0.02 eV in r²SCAN with spin–orbit coupling. A narrow gap or an overlap can change much with the method, and these results with it. HSE06 was made self-consistent on a thin k-mesh, which can widen a narrow gap by about 0.05 eV.", "Within 0.3 eV of their bottom, the conduction bands have minima at Γ (one valley). Near the valence band's top the fit misses one of HSE06's own levels by 55 meV.", "If the real crystal has a gap, even HSE06 may leave it too narrow or closed, since the structure was relaxed without one, which can move the bonds that set it.", "The undoped crystal's own electrons and holes change the coefficient by 10 μV/K or more up to 10¹⁸ per cm³ at 600 K and up to 10¹⁸ at 900 K, and the second set's often at heavier doping and lower temperature too. Those values hang on the gap, and on giving electrons and holes the same relaxation time.", "A null Seebeck coefficient at one doping is where the Fermi level would lie over 0.5 eV beyond the gap, which wasn't calculated.", "The highest power factor is sought among the dopings of 10¹⁷ to 10²¹ per cm³ that give the coefficient the carriers' own sign, and leave the Fermi level within 0.5 eV of the gap. At 600 and 900 K it is still rising at one of those limits. At 600 and 900 K its coefficient is under 100 μV/K in size, so the carriers' own conduction of heat would leave a poor thermoelectric.", "The remaining notes are on the crystal's structure and ground state.", "The ground state's bands, in r²SCAN+rVV10, touch or overlap only slightly, and that functional can close a real gap."]}, "run_times": {"this_property": ["r²SCAN single point, 2 runs (8 atoms): 6 s (36 k-points) and 32 s (384 k-points) on 4 vCPUs (AMD EPYC 9R45).", "r²SCAN single point with band energies, 4 runs (8 atoms, 200 k-points): from 17 s (bands at 7 k-points) to 73 s (bands at 261 k-points) on 4 vCPUs, summing to 2.7 min.", "r²SCAN+SOC single point with band energies, 6 runs (8 atoms, 245 k-points): from 41 s (bands at 7 k-points) to 83 s (bands at 105 k-points) on 16 vCPUs (AMD EPYC), summing to 6.7 min.", "Gaussian-process model of a hybrid's correction to the bands, 5 runs: 1 to 2 s each on 4 vCPUs (Intel Xeon), summing to 7 s.", "HSE06+SOC single point with band energies, 4 runs (8 atoms, 16 k-points, light settings): from 3.5 min (bands at 12 k-points) to 4.5 min (bands at 18 k-points) on 16 vCPUs (AMD EPYC), summing to 17 min.", "BoltzTraP2, band interpolation and Boltzmann transport (8 atoms, 10 bands, 221 irreducible k-points): 19 s on 4 vCPUs (Intel Xeon).", "BoltzTraP2, band interpolation and search for valleys (8 atoms, 10 bands, 221 irreducible k-points): 16 s on 4 vCPUs (Intel Xeon).", "Together these used 6.5 vCPU-hours."]}}